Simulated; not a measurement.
{"formula": "Ba3CeSn2O9", "space_group": "P-3m1", "property": "effective masses", "method": {"name": "r²SCAN without spin–orbit coupling or phonons, as the bare bands' conductivity masses, averaged over each edge's carriers at 300 K", "program": "The DFT code and BoltzTraP2 26.3.1"}, "notes": ["A carrier's mass is the harmonic mean over directions.", "The distance to the next band is the least at one k-point, among the states within 0.1 eV of the edge.", "A density-of-states mass gives the effective density of states at 300 K, and can lie under the conductivity mass where a band isn't parabolic.", "Values are capped at 50 mₑ. A heavier mass is only rough, and the interpolation's noise can make it far too light.", "The remaining notes are on the crystal's structure and ground state.", "The gap in r²SCAN is typically 20 to 30% too narrow, by our tests."], "caution": "Some of these results are doubtful; see the notes after them.", "values": {"electron_mass_mₑ": "over 50", "electron_masses_by_direction_mₑ": {"in the ab plane": "over 50", "along c": "over 50"}, "electron_density_of_states_mass_mₑ": 40, "effective_density_of_conduction_states_at_300_K_per_cm3": 6.4e+21, "conduction_bottom_at": "L", "distance_to_the_next_conduction_band_eV": 0.16, "hole_mass_mₑ": 3.1, "hole_masses_by_direction_mₑ": {"in the ab plane": 2.9, "along c": 3.9}, "hole_density_of_states_mass_mₑ": 9.4, "effective_density_of_valence_states_at_300_K_per_cm3": 7.2e+20, "valence_top_at": "A", "distance_to_the_next_valence_band_eV": 0.0}, "structure": {"cell": {"a": 5.977, "c": 7.363}, "sites": [["Ba", "1a", 0, 0, 0], ["Ba", "2d", "1/3", "2/3", 0.3253], ["Ce", "1b", 0, 0, 0.5], ["Sn", "2d", "1/3", "2/3", 0.8406], ["O", "3e", 0.5, 0, 0], ["O", "6i", 0.1724, 0.8276, 0.6777]], "relaxed_in": "r²SCAN", "starting_structure": "a calculated one from the Alexandria database"}, "ground_state": {"method": "r²SCAN", "program": "dft", "energy_above_hull_meV_per_atom": 1, "magnetic_order": "none"}, "notes_on_the_results": {"notes": ["The conduction band comes within 0.02 eV of its bottom at A too.", "Electrons, whose edge lies at L: 4300 mₑ in the ab plane and 170 along c, with a harmonic mean of 460. Their band comes within 0.02 eV of that edge at A, where the gap counts as direct. Their density-of-states mass, with all bands and valleys, is 40.2 mₑ. At the edge's own wavevector, the next band lies 0.30 eV higher. Among the states within 0.1 eV of the edge, that vertical distance falls to about 0.16 eV.", "Three bands meet at the valence top, to within 5 meV.", "The conduction band may be cerium's 4f, which r²SCAN misplaces."], "on_the_method": {"known_error": "We have no test on bands as narrow as its electrons' and holes', whose masses depend strongly on the functional, and whose real carriers often hop as small polarons."}}, "run_times": {"this_property": ["r²SCAN single point with band energies, 2 runs (15 atoms, 48 k-points): 12 s (bands at 57 k-points) and 13 s (bands at 38 k-points) on 4 vCPUs (AMD EPYC).", "r²SCAN single point with band energies, 4 runs (15 atoms, 48 k-points): from 10 s (bands at 254 k-points) to 19 s (bands at 320 k-points) on 16 vCPUs (Intel Xeon), summing to 56 s.", "BoltzTraP2, band interpolation and Boltzmann transport (15 atoms, 11 bands, 542 irreducible k-points): 20 s on 4 vCPUs (Intel Xeon).", "Together these used 18 vCPU-minutes."]}}